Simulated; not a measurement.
{"formula": "YRuGa3", "space_group": "Pm-3m", "property": "Mössbauer parameters", "of": {"nucleus": "99Ru"}, "method": {"name": "r²SCAN", "program": "dft", "known_error": "In our tests its isomer shifts missed 11 measured ones by 0.06 mm/s on average, of a range of 1.9."}, "notes": ["The parameters are for atoms at rest. Velocities are for the γ ray of 89.4 keV. The coupling is eQVzz, for the excited level's tabulated quadrupole moment Q of +231 mb (Stone, IAEA, INDC(NDS)-0833, 2021).", "The isomer shift is against Ru metal, from the density at the nucleus by a straight line that is fitted to the measured shifts of 11 sites. Four of those are complex ions, which we calculated in salts of our own choice. We haven't compared this nucleus's calculated couplings with measured ones."], "values": {"sites": {"Ru": {"isomer_shift_mm_per_s": -0.42, "quadrupole_coupling_mm_per_s": 0.22, "Vzz_1e21_V_per_m2": 2.9, "asymmetry": 0, "Vzz_axis": "along ⟨100⟩"}}}, "structure": {"cell": {"a": 6.387}, "sites": [["Y", "3c", 0, 0.5, 0.5], ["Ru", "3d", 0.5, 0, 0], ["Ga", "1b", 0.5, 0.5, 0.5], ["Ga", "8g", 0.2091, 0.2091, 0.2091]], "relaxed_in": "r²SCAN", "starting_structure": "a calculated one from the Materials Project"}, "ground_state": {"method": "r²SCAN", "program": "dft", "energy_above_hull_meV_per_atom": 12, "magnetic_order": "none"}, "notes_on_the_results": {"notes": ["By Löwdin's projections, Ru's d orbitals hold 7.48 electrons, and dxy + dx²−y² − (dxz + dyz)/2 − dz² is +0.11, with z along the axis of Vzz. These counts move charge from anions to cations, so they compare only between sites with like neighbours, and to about 0.03 electron. A positive imbalance makes Vzz more positive, but uneven p orbitals, which aren't counted, often outweigh it."]}, "run_times": {"this_property": ["r²SCAN single point with electric field gradients, 2 runs (15 atoms): 11 s (500 k-points) and 17 s (686 k-points) on 4 vCPUs (AMD EPYC).", "r²SCAN single point (15 atoms, 500 k-points): 16 s on 4 vCPUs (AMD EPYC).", "Together these used 2.9 vCPU-minutes."]}}